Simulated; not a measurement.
{"formula": "Ti5NbIr6", "space_group": "Immm", "property": "plasma frequency and Fermi velocity", "method": {"name": "r²SCAN", "program": "The DFT code and BoltzTraP2 26.3.1", "known_error": "In our tests on 28 metals, its plasma frequencies missed the measured ones by 13% in the median and were mostly too high, most of all in the magnets Fe and FeSn, at 1.7 and 2.6 times the measured."}, "notes": ["BoltzTraP2 interpolated the bands from 496 irreducible k-points. The sums over the Fermi surface are at 300 K, without spin–orbit coupling. The plasma frequency is Drude's, unscreened. All electrons are taken to have one mean free path λ, which isn't calculated. Correlations that make electrons heavier are left out."], "structure": {"cell": {"a": 4.189, "b": 7.019, "c": 12.233}, "sites": [["Ti", "2a", 0, 0, 0], ["Ti", "4i", 0, 0, 0.3552], ["Ti", "4j", 0.5, 0, 0.1847], ["Nb", "2d", 0.5, 0, 0.5], ["Ir", "4h", 0, 0.2851, 0.5], ["Ir", "8l", 0, 0.2278, 0.1681]], "relaxed_in": "r²SCAN", "starting_structure": "a calculated one from the Alexandria database"}, "values": {"plasma_frequency_eV": 3.56, "rms_fermi_velocity_1e5_m_per_s": 3.94, "resistivity_times_mean_free_path_1e-16_ohm_m2": 18.3, "lowest_plasma_frequency_eV": 3.41, "highest_plasma_frequency_eV": 3.67, "resistivity_times_mean_free_path_along_best_axis_1e-16_ohm_m2": 14.7, "resistivity_times_mean_free_path_along_worst_axis_1e-16_ohm_m2": 23.8}, "ground_state": {"method": "r²SCAN", "program": "dft", "energy_above_hull_meV_per_atom": 0, "magnetic_order": "none"}, "notes_on_the_results": {"notes": ["The plasma frequency is 3.67 eV along b, 3.62 along a and 3.41 along c, with a root mean square of 3.56. On their own k-mesh, these sums have 0.47 states per eV and atom at the Fermi level.", "The resistivity times λ is 14.7 × 10⁻¹⁶ Ω m² along b, 18.5 along a and 23.8 along c, with a harmonic mean of 18.3."]}, "run_times": {"this_property": ["r²SCAN single point with band energies, 5 runs (12 atoms, 240 k-points): from 12 s (bands at 93 k-points) to 24 s (bands at 320 k-points) on 16 vCPUs (AMD EPYC), summing to 91 s.", "BoltzTraP2, band interpolation and Boltzmann transport, 3 runs (12 atoms): from 6 s (6 bands, 93 irreducible k-points) to 7 s (7 bands, 496 irreducible k-points) on 4 vCPUs (AMD EPYC), summing to 20 s.", "Together these used 26 vCPU-minutes."]}}